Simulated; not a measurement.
{"formula": "Sr4AsSe2Cl", "space_group": "I4/mmm", "property": "band gap", "method": {"name": "HSE06, without phonons or spin–orbit coupling, but for the values that name the coupling", "program": "dft", "known_error": "In our tests on 150 semiconductors to which it gave 1 to 4 eV, HSE06 missed the measured gap by 0.3 eV on average, and was up to about 1 eV too narrow in ionic ones."}, "notes": ["Coordinates of k are in the reciprocal axes of the conventional cell."], "values": {"band_gap_eV": 1.9, "gap_type": "indirect, but nearly direct", "valence_top_at": "zone-boundary point k = (0, 0, 1)", "conduction_bottom_at": "Γ", "least_direct_gap_eV": 1.91, "least_direct_gap_at": "zone-boundary point k = (0, 0, 1)", "band_gap_with_spin_orbit_eV": 1.85}, "structure": {"cell": {"a": 6.209, "c": 12.579}, "sites": [["Sr", "4c", 0, 0.5, 0], ["Sr", "4e", 0, 0, 0.2388], ["As", "2a", 0, 0, 0], ["Se", "4d", 0, 0.5, 0.25], ["Cl", "2b", 0, 0, 0.5]], "relaxed_in": "r²SCAN+rVV10", "starting_structure": "a calculated one from the Alexandria database"}, "ground_state": {"method": "r²SCAN+rVV10", "program": "dft", "energy_above_hull_meV_per_atom": 3, "band_gap_eV": 1.48, "magnetic_order": "none"}, "notes_on_the_results": {"notes": ["The gap with spin–orbit coupling is HSE06's, less the 0.05 eV that the coupling takes from the gap in r²SCAN on this structure."]}, "run_times": {"this_property": ["HSE06 single point with band energies (8 atoms, 75 k-points, bands at 3 k-points): 20 s on 16 vCPUs (Intel Xeon).", "r²SCAN single point, 2 runs (8 atoms): 4 s (36 k-points) and 8 s (147 k-points) on 4 vCPUs (Intel Xeon).", "r²SCAN single point with band energies, 2 runs (8 atoms, 36 k-points): 8 s (bands at 19 k-points) and 16 s (bands at 50 k-points) on 4 vCPUs (Intel Xeon).", "r²SCAN+SOC single point with band energies (8 atoms, 36 k-points, with a search for the band edges over many further k-points): 6 s on 16 vCPUs (AMD EPYC).", "Together these used 9.3 vCPU-minutes.", "Of these, the runs added for a study of the band edges with spin–orbit coupling (methods run: r²SCAN, r²SCAN+SOC) used 4.0 vCPU-minutes.", "A calculation may also rest on runs that weren't added for it."]}}